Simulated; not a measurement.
{"formula": "NbCl4", "space_group": "C2/m", "property": "orbital make-up of the electronic states", "method": {"name": "r²SCAN+rVV10, with Löwdin's projections of the states", "program": "our DFT code", "known_error": "In our tests on 61 crystals, our DFT code and VASP agreed within 0.05 eV on a centre and 1 point on a share nine times in ten, but another choice of orbitals often changes a share by 10 to 60% of itself, and typically moves a centre by 0.1 eV, or by 0.3 for an early metal's d and 0.7 for a metal's p."}, "notes": ["Our DFT code projects the states on free atoms' orbitals, made orthogonal by Löwdin's method, and our own script averages over energy, so counts and shares are approximate.", "A shell's centre is the mean energy of the middle 80% of its filled states, over all its element's atoms, and its marks are the means around their 10% and 90% points. Its count includes its share of the bonds, so a formally empty shell has one too.", "Energies are from the valence-band top, and states are counted down to −17 eV. A shell may have gaps between its marks, so its centre is a mean and needn't be a level. Weight in a distant band can pull a mark far out, and the centre too.", "The shares of the highest filled and the lowest empty state are means over any states that are degenerate with them. Those within 0.3 eV can differ, since a flatter band nearby can outweigh that state.", "The rest of the states lies in shells that aren't named, such as most elements' outer s, or in no orbital, as between the atoms. Most metals' empty p shells aren't projected on, so their neighbours' counts and shares take in part of that weight.", "The remaining notes are on the crystal's structure and ground state.", "The gap of a halide in r²SCAN+rVV10 is typically 25 to 35% too narrow, by our tests."], "values": {"filled_shells": {"Nb 4d": {"electrons_per_atom": 3.7, "centre_eV": null, "lower_mark_eV": null, "upper_mark_eV": 0.0}, "Cl 3p": {"electrons_per_atom": 5.3, "centre_eV": -3.06, "lower_mark_eV": -4.8, "upper_mark_eV": -1.5}}, "shares_within_0.3_eV_of_the_valence_band_top_percent": {"Nb 4d": 80, "Cl 3p": 17, "the rest": 3}, "shares_within_0.3_eV_of_the_conduction_band_bottom_percent": {"Nb 4d": 65, "Cl 3p": 31, "the rest": 4}, "shares_of_the_highest_filled_state_percent": {"Nb 4d": 77, "Cl 3p": 19, "the rest": 4}, "shares_of_the_lowest_empty_state_percent": {"Nb 4d": 65, "Cl 3p": 30, "the rest": 5}}, "structure": {"cell": {"a": 11.724, "b": 6.801, "c": 8.185, "beta": 131.88}, "sites": [["Nb", "4g", 0, 0.2194, 0], ["Cl", "4i", 0.2175, 0, 0.1807], ["Cl", "4i", 0.3099, 0, 0.8416], ["Cl", "8j", 0.0308, 0.2448, 0.3087]], "relaxed_in": "r²SCAN+rVV10", "starting_structure": "a measured one from the Crystallography Open Database"}, "ground_state": {"method": "r²SCAN+rVV10", "program": "our DFT code", "energy_above_hull_meV_per_atom": 0, "magnetic_order": "none"}, "notes_on_the_results": {"notes": ["Part of Nb 4d lies far down, among the s bands, which pull its lower mark down to −10.5 eV, and can pull its centre too, which comes out at −3.50 eV, so neither is given as a value."]}, "run_times": {"this_property": ["Our DFT code, r²SCAN+rVV10 single point with density of states (10 atoms, 5×5×5 k-mesh, 11×11×11 k-mesh for the density of states): 28 s on 16 vCPUs (AMD EPYC)."]}}